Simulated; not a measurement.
{"formula": "Y5Ir2O12", "space_group": "C2/m", "property": "dielectric response", "method": {"name": "PBEsol+U (U = 2.5 eV on Ir) perturbation theory, at 0 K, in its magnetic order and averaged over that order's domains", "program": "dft", "known_error": "In our tests of PBEsol on magnetic insulators, nearly all with a U, the electronic permittivity was typically 17% above the measured one (17 crystals, whose mean errors ran from 5 to 40%), and the static one typically 15% off, mostly too high, and at worst by about 43% (19, many measured at room temperature), but no tested crystal had a moment on a 4d or 5d metal."}, "notes": ["The indices and the reflectance, at normal incidence, hold well below the gap and above the vibrations, and the polarisability is by Clausius and Mossotti's relation. A single permittivity is a mean over directions, and the single index and the reflectance follow from the mean electronic permittivity. The principal indices are listed lowest first, and the birefringence is their spread.", "Tensors have x along a and y in the plane of a and b, and a Born tensor is that of the atom at its site's listed position, with a row for each direction of the field. An element's sites are numbered in the structure's order.", "The listed frequencies are harmonic, at Γ and transverse, with each degenerate set given once, and a negative one is imaginary. Stability away from Γ wasn't calculated.", "The values leave out spin–orbit coupling.", "The remaining notes are on the crystal's structure and ground state.", "The magnetic orders were compared without spin–orbit coupling, which is strong on Ir, and can change which is lowest.", "r²SCAN can choose the wrong magnetic order, or give one to a crystal that really has none."], "caution": "Some of these results are doubtful; see the notes after them.", "structure": {"cell": {"a": 12.3, "b": 5.955, "c": 7.185, "beta": 107.09}, "sites": [["Y", "2a", 0, 0, 0], ["Y", "4i", 0.3008, 0, 0.1388], ["Y", "4i", 0.3073, 0, 0.6694], ["Ir", "4h", 0, 0.2477, 0.5], ["O", "4i", 0.0001, 0, 0.32], ["O", "4i", 0.4999, 0, 0.6863], ["O", "8j", 0.152, 0.2492, 0.0735], ["O", "8j", 0.1656, 0.2655, 0.5844]], "relaxed_in": "r²SCAN", "starting_structure": "a calculated one from the Alexandria database"}, "values": {"static_permittivity": null, "electronic_permittivity": 21.8, "ionic_permittivity": null, "refractive_index": 4.66, "principal_refractive_indices": [2.262, 2.603, 7.306], "birefringence": 5.044, "reflectance_below_the_gap": 0.419, "electronic_polarisability_Å3_per_formula_unit": 51.6, "static_permittivity_tensor": null, "electronic_permittivity_tensor": [[6.71, 0, 0.33], [0, 53.4, 0], [0.33, 0, 5.19]], "born_charges_e": [{"site": "Y1", "mean": 4.11, "tensor": [[4.77, 0, -0.06], [0, 2.61, 0], [-0.03, 0, 4.96]]}, {"site": "Y2", "mean": 1.63, "tensor": [[3.07, 0, 0.7], [0, -2.06, 0], [0.16, 0, 3.87]]}, {"site": "Y3", "mean": 4.44, "tensor": [[4.61, 0, -0.51], [0, 5.19, 0], [-0.14, 0, 3.52]]}, {"site": "Ir", "mean": 6.05, "tensor": [[4.47, 0, 0.6], [0, 10.93, 0], [0.66, 0, 2.75]]}, {"site": "O1", "mean": -6.68, "tensor": [[-1.01, 0, 0.56], [0, -16.3, 0], [0.55, 0, -2.72]]}, {"site": "O2", "mean": 1.2, "tensor": [[-1.97, 0, 0.07], [0, 7.13, 0], [-0.03, 0, -1.56]]}, {"site": "O3", "mean": -2.28, "tensor": [[-2.45, -0.17, -0.19], [0.71, -1.96, 1.34], [0.02, -0.1, -2.44]]}, {"site": "O4", "mean": -2.07, "tensor": [[-3.33, 0.36, -0.51], [14.48, -1.14, 4.11], [-0.62, 0.11, -1.74]]}], "infrared_active_frequencies_cm-1": [-296, 98, 108, 127, 160, 170, 180, 191, 206, 248, 278, 278, 286, 318, 323, 331, 338, 377, 393, 428, 448, 518, 531, 564, 564, 611, 614], "permittivity_that_each_adds": null, "other_optical_frequencies_cm-1": [127, 139, 154, 168, 174, 185, 228, 244, 260, 277, 293, 299, 320, 349, 352, 376, 396, 425, 441, 441, 481, 511, 529, 539, 615, 642, 709], "highest_polar_longitudinal_frequency_cm-1": 683}, "ground_state": {"method": "r²SCAN", "program": "dft", "energy_above_hull_meV_per_atom": 9, "magnetic_order": "antiferromagnetic"}, "notes_on_the_results": {"notes": ["In PBEsol+U (U = 2.5 eV on Ir), a Born charge on O is over +5 e in one direction, as in very few of our runs. So the electrons may be near an instability, and these values far off.", "In r²SCAN the gap is under 0.3 eV, so the crystal was relaxed again in PBEsol+U, with a U of 2.5 eV on Ir. These results are for that crystal, and the structure that is given is the one from which it began. The new cell is 1.6% smaller, and its gap on the k-mesh is 0.30 eV.", "The least direct gap is only 0.32 eV in PBEsol+U, whose gaps are usually too narrow, so the electronic permittivity and the figures that follow from it may be too large. In our tests r²SCAN's ε∞ was 7% above measurement in GaAs, but 29% in Cu₂O, whose band edge has d states.", "The static permittivity is too unsure to count as a result. A vibration at Γ is imaginary, at 296i cm⁻¹, so in PBEsol+U the crystal would distort, unless zero-point motion or heat holds it. The ions' response holds only at a minimum. Moving the atoms along the vibration at 296i cm⁻¹ would lower the space group to C2. From the electrons and the real vibrations alone, the static permittivity would be 122 along b, and from 13.5 to 16.9 in the plane of a and c, with a mean of 50.7.", "The lowest optical vibration's kinetic energy is 87% O and 11% Y, and the highest one's 100% O.", "By site, the lowest vibration's kinetic energy is 58% O4, 12% O1, 11% O2 and 10% Y2.", "With so narrow a gap the electronic permittivity can be far off.", "The structure's symmetry forbids piezoelectricity.", "The remaining notes are on the crystal's structure and ground state.", "The ground state's band edges weren't searched for again with spin–orbit coupling, so its gap with that may be too wide.", "Without a U, the gap in r²SCAN of a compound with moments on an open d shell can be several times too narrow."]}, "run_times": {"this_property": ["PBEsol+U single point, 7 runs (38 atoms, spin-polarised): from 15 s to 57 s (both of those: 24 k-points) on 16 vCPUs (AMD EPYC), summing to 4.2 min.", "PBEsol+U search for the lowest filling of the orbitals (38 atoms, 8 k-points, spin-polarised, light settings): 2.6 min on 4 vCPUs (AMD EPYC).", "PBEsol+U relaxation (38 atoms, 48 k-points, spin-polarised, 6 steps): 55 s on 16 vCPUs (AMD EPYC).", "PBEsol+U single point with band energies, 2 runs (38 atoms, 80 k-points, spin-polarised): 56 s (bands at 70 k-points) and 1.7 min (bands at 155 k-points) on 16 vCPUs (AMD EPYC).", "PBEsol+U DFPT Γ-point phonons, permittivity and Born charges with their ground state (38 atoms, 80 k-points, 360-point k-mesh for the field's response in a reduced basis, spin-polarised): 6.3 h on 32 vCPUs (Intel Xeon).", "PBEsol+U DFPT permittivity and Born charges with their ground state (38 atoms, 336 k-points, spin-polarised): 3.3 h on 32 vCPUs (Intel Xeon).", "Together these used 309 vCPU-hours."]}}